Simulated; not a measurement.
{"material": "amorphous Ti₀.₆Zn₀.₄O₁.₆ on SiGe", "family": "amorphous insulators on silicon, germanium and other cubic channels", "design": {"channel": "SiGe", "host": "Ti", "guest": "Zn", "share": 0.4, "nitrogen": 0}, "what": "band alignment of amorphous Ti₀.₆Zn₀.₄O₁.₆ and SiGe(001), as the mean of 10 stacks", "method": "A stack is periodic, with two abrupt interfaces on SiGe(001), and has no native oxide, interlayer, hydrogen or fixed charge. The insulator has just enough extra anions to take the electrons of the faces' cut bonds. The channel is an unstrained, ordered cell of eight atoms, and not a random alloy. The insulator was melted and quenched between the faces by the learned potential PET-MAD, with every mass set to 25 u, under restraints that keep the channel whole, its back bonds free of anions, the anions apart and the film unpolarised. Then r²SCAN relaxed it for up to about eight steps at one k-point, with the channel's inner planes held, and lined up the two sides by the potentials at their atoms. The insulator's edges are medians over 6 cells of the glass alone, which PET-MAD quenched and r²SCAN relaxed. They are from PBE0 with 1/ε∞ of exact exchange, in one snapshot of PET-MAD's zero-point and 300 K vibrations. The channel's edges are HSE06's at r²SCAN's lattice, with the valence edge raised as spin–orbit coupling raises r²SCAN's. The code is our DFT code, but for the channel's lattice and spin–orbit shift and the glass's ε∞, which are VASP's. The optical permittivity is from r²SCAN in VASP.", "check_against_measurements": {"summary": "This method failed its check, against internal photoemission from one group on 12 channels and photoemission from seven groups on silicon. Between channels, a change in the insulator's conduction edge over the channel's valence edge was 0.68 eV off (root mean square), where 0.5 was allowed and predicting no change gives 0.70. A change of insulator was 0.69 eV off for electrons, against 0.64, and 0.87 for holes, against 0.92. Without silica, both were about twice as far off as predicting no change. Against internal photoemission, the conduction edges of insulators other than silica lay 0.5 eV too low on silicon, on average, and 0.5 eV too high on germanium. Barriers for holes were 0.7 eV too high on average, and Al₂O₃'s and HfO₂'s on silicon 0.9 to 2.3 eV too high. Nine of the alloy channels weren't compared, SiGe among them. The channel's gap, which the barrier for electrons subtracts, is unchecked, as are the density, the permittivity and the bonds.", "properties": {}}, "caveats": ["The potential feels no long-range field, and it sets where the ions near the interface end up, and so the interface's dipole. Melting eight pairs again in r²SCAN moved their mean barriers by up to 0.7 eV, and the standard errors leave that out.", "A stack has a gap if r²SCAN gives it over 0.3 eV at its one k-point. The others are averaged in, and the mean is unsound if they are the majority.", "By our own rule, a cell is partly crystallised if its cations' strongest Bragg peak is over half a perfect crystal's. Glassy ones have 0.15 to 0.4 of it, and some lie between.", "The hybrid's gaps of these glasses can miss those of real films by about 2 eV either way. Silica's is 9.9 eV against a measured 8.9 (Afanas'ev and Stesmans, 2000)."], "percent_of_stacks_with_a_gap": 100.0, "channel_gap_ev": 0.881, "values": {"electron_barrier_ev": 0.916, "hole_barrier_ev": 3.134, "insulator_gap_ev": 4.931, "density_g_cm3": 4.059, "optical_permittivity": 4.436}, "standard_errors_of_sampling": {"electron_barrier_ev": 0.128, "hole_barrier_ev": 0.133, "insulator_gap_ev": 0.116, "density_g_cm3": 0.051, "optical_permittivity": 0.071}, "standard_deviation_between_stacks_ev": 0.358, "with_the_glass_edges_from": {"r2scan": {"electron_barrier_ev": 0.166, "hole_barrier_ev": 2.231}, "hse06": {"electron_barrier_ev": 0.711, "hole_barrier_ev": 2.974}, "dielectric_dependent_pbe0_at_rest": {"electron_barrier_ev": 0.989, "hole_barrier_ev": 3.214}}, "partly_crystallised_but_counted_with_the_rest": {"stacks": "0 of 10", "cells_of_the_glass": "0 of 6"}, "definitions": "The barrier for holes is the channel's valence edge less the insulator's, and that for electrons is the insulator's conduction edge less the channel's. By our own rule, the glass's valence edge passes over one filled level for every 20 anions, which in oxides usually puts it 0.2 to 0.7 eV under the highest, and with nitrogen can put it further. Its conduction edge passes over up to as many empty levels that are spread over fewer than ten atoms.", "run_times": ["r²SCAN and HSE06 on the channel's crystal in our DFT code (8 atoms): 40 s on 16 vCPUs (AMD EPYC).", "melt, quench and vibrations of the glass with PET-MAD, 6 runs (117 atoms): 964 to 1,126 s each on 4 vCPUs (Intel Xeon).", "r²SCAN relaxation of the glass in our DFT code, 6 runs (117 atoms): 205 to 996 s each on 16 vCPUs (AMD EPYC, Intel Xeon).", "levels of the glass in our DFT code, once with HSE06 and twice with dielectric-dependent PBE0, 6 runs (117 atoms): 366 to 647 s each on 16 vCPUs (AMD EPYC, Intel Xeon).", "melt and quench of the insulator on the channel with PET-MAD, 10 runs (234 atoms): 597 to 1,031 s each on 16 vCPUs (AMD EPYC, Intel Xeon).", "r²SCAN relaxation of the stack in our DFT code, 10 runs (234 atoms): 188 to 335 s each on 16 vCPUs (AMD EPYC)."]}